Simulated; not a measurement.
{"formula": "Al2SbP", "space_group": "I-42d", "property": "infrared spectrum", "method": {"name": "r²SCAN+rVV10, from the harmonic vibrations at Γ and the Born charges, with the response to a field in r²SCAN", "program": "dft", "known_error": "In our tests of r²SCAN on 200 measured infrared and Raman lines of 41 crystals, half of the frequencies were within 1.6% and nine in ten within 7%, soft ones worst, but no intensity was compared with a measurement."}, "notes": ["By symmetry, the optical modes are A1 + 3B1, seen in Raman spectra alone; 3B2 + 6E, seen in both Raman and infrared spectra; and 2A2, seen in neither.", "Only a few kinds of bond are examined in naming a mode's motion, so it may also stretch others.", "The lines are at their harmonic, transverse frequencies. Stability away from Γ wasn't calculated. Intensities are areas, averaged over directions and for a mole of the formula as it's written. A relative one has the largest as 100, and is null where symmetry forbids the line. Brackets give the direction of the field that is absorbed. Only the main shares of the kinetic energy are given.", "The values leave out spin–orbit coupling.", "The remaining notes are on the crystal's structure and ground state.", "The gap in r²SCAN+rVV10 is typically 20 to 30% too narrow, by our tests."], "structure": {"cell": {"a": 5.814, "c": 11.541}, "sites": [["Al", "8d", 0.2879, 0.25, 0.125], ["Sb", "4a", 0, 0, 0], ["P", "4b", 0, 0, 0.5]], "relaxed_in": "r²SCAN+rVV10", "starting_structure": "a calculated one from the Alexandria database"}, "values": {"infrared_active_lines": 9, "strongest_line_cm-1": 417, "its_intensity_km_per_mol": 681, "total_intensity_km_per_mol": 1614, "highest_polar_longitudinal_frequency_cm-1": 452, "lines": [{"frequency_cm-1": 89, "symmetry": "E (⊥ c)", "relative_intensity": 0, "raman_active": true, "kinetic_energy": "Sb 76%, Al 21%"}, {"frequency_cm-1": 117, "symmetry": "B1", "relative_intensity": null, "raman_active": true, "kinetic_energy": "Sb 85%"}, {"frequency_cm-1": 143, "symmetry": "B2 (∥ c)", "relative_intensity": 0, "raman_active": true, "kinetic_energy": "Al 36%, P 36%, Sb 28%"}, {"frequency_cm-1": 147, "symmetry": "E (⊥ c)", "relative_intensity": 0, "raman_active": true, "kinetic_energy": "Al 48%, P 37%, Sb 15%"}, {"frequency_cm-1": 230, "symmetry": "E (⊥ c)", "relative_intensity": 1, "raman_active": true, "kinetic_energy": "P 44%, Al 29%, Sb 27%"}, {"frequency_cm-1": 266, "symmetry": "B1", "relative_intensity": null, "raman_active": true, "kinetic_energy": "Al 47%, P 39%"}, {"frequency_cm-1": 302, "symmetry": "E (⊥ c)", "relative_intensity": 11, "raman_active": true, "kinetic_energy": "Al 79%, Sb 20%"}, {"frequency_cm-1": 318, "symmetry": "B2 (∥ c)", "relative_intensity": 15, "raman_active": true, "kinetic_energy": "Al 87%"}, {"frequency_cm-1": 324, "symmetry": "A1", "relative_intensity": null, "raman_active": true, "kinetic_energy": "Al 100%"}, {"frequency_cm-1": 327, "symmetry": "A2", "relative_intensity": null, "raman_active": false, "kinetic_energy": "Al 100%"}, {"frequency_cm-1": 376, "symmetry": "E (⊥ c)", "relative_intensity": 47, "raman_active": true, "kinetic_energy": "Al 49%, P 49%", "motion": "stretches Al–P"}, {"frequency_cm-1": 378, "symmetry": "B1", "relative_intensity": null, "raman_active": true, "kinetic_energy": "P 58%, Al 41%", "motion": "stretches Al–P"}, {"frequency_cm-1": 384, "symmetry": "A2", "relative_intensity": null, "raman_active": false, "kinetic_energy": "Al 100%", "motion": "stretches Al–P"}, {"frequency_cm-1": 417, "symmetry": "E (⊥ c)", "relative_intensity": 100, "raman_active": true, "kinetic_energy": "P 51%, Al 49%", "motion": "stretches Al–P"}, {"frequency_cm-1": 423, "symmetry": "B2 (∥ c)", "relative_intensity": 63, "raman_active": true, "kinetic_energy": "Al 51%, P 49%", "motion": "stretches Al–P"}]}, "ground_state": {"method": "r²SCAN+rVV10", "program": "dft", "energy_above_hull_meV_per_atom": 36, "magnetic_order": "none"}, "notes_on_the_results": {"notes": ["The Born charges, as means over directions and each element's atoms, are 2.08 for Al, −1.60 for Sb and −2.55 for P."]}, "run_times": {"this_property": ["r²SCAN+rVV10 finite-difference Γ-point phonons with their ground state (8 atoms, 147 k-points): 46 s on 16 vCPUs (AMD EPYC).", "r²SCAN DFPT permittivity and Born charges with their ground state (8 atoms, 147 k-points, further k-points of its own for the field's response): 18 s on 16 vCPUs (AMD EPYC).", "Together these used 17 vCPU-minutes."]}}